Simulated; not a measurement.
{"formula": "CaGa2P2", "space_group": "P6_3/mmc", "property": "point defect", "of": {"defect": "Si on P's site"}, "method": {"name": "r²SCAN supercell at one k-point, searched from several starting structures in PBEsol, corrected for its size, and set against HSE06's band edges", "program": "VASP 6.6.1, with our DFT code for the band edges and the permittivity, and pydefect 0.10.1 for the correction", "known_error": "Twenty-four acceptors' levels were 0.26 eV from measured ones on average, and mostly too deep; formation energies were 0.5 eV off for Schottky and Frenkel pairs, nearly all in halides, and a like calculation of neutral oxygen vacancies was 0.8 eV off."}, "notes": ["Charges from +1 to −1 were calculated, in a supercell of 70 atoms whose images lie 10.2 Å apart. There, at one mean-value k-point, away from Γ, VASP relaxed eight defect structures with PBEsol, and then, with r²SCAN, the best at each charge that the defect held. A relaxation stops, often at its first step in the second functional, once it is predicted to gain under 4 meV more in the first or 8 meV in the second, and that gain is counted. One that runs out of steps may have up to 50 meV left. The size correction (after Kumagai and Oba) uses a static permittivity of 15.1 to 18.1 by axis.", "Only the nearest neighbours are listed, so longer bonds may be left out."], "caution": "Some of these results are doubtful; see the notes after them.", "values": {"host_band_gap_eV": 0.76, "stable_charges": [0, -1], "transition_levels": [{"charges": "0/-1", "above_valence_band_eV": 0.01, "below_conduction_band_eV": 0.75, "kind": "shallow acceptor"}], "formation_energy_with_fermi_level_at_valence_band_top_eV": {"0": 0.42, "-1": 0.43}, "formation_energy_with_fermi_level_in_mid_gap_eV": 0.05, "growth_for_these_energies": {"favours_the_defect": "most", "chemical_potentials_from_elements_at_0_K_eV": {"Si": 0.0, "P": -1.09}, "in_equilibrium_with": ["elemental Si", "solid CaGa₄ from the Materials Project", "solid Ca₄SiP₄ from the Materials Project"]}}, "structure": {"cell": {"a": 3.84, "c": 16.398}, "sites": [["Ca", "2a", 0, 0, 0], ["Ga", "4f", "1/3", "2/3", 0.1754], ["P", "4f", "1/3", "2/3", 0.6155]], "relaxed_in": "r²SCAN", "starting_structure": "a calculated one from the Materials Project"}, "ground_state": {"method": "r²SCAN", "program": "our DFT code", "energy_above_hull_meV_per_atom": 0, "magnetic_order": "none"}, "notes_on_the_results": {"notes": ["Aligned by the mean electrostatic potential, HSE06's valence-band top lies 0.16 eV below r²SCAN's, and its conduction-band bottom 0.15 eV above r²SCAN's, whose gap is 0.45 eV with the supercell's settings. Unless it is said below, a deep level stays put while those edges move, so its depth changes by that edge's shift.", "The level (0/−1) is shallow: no deeper state of its hole was found by a search that began in PBEsol, and a hydrogen-like model with a calculated band mass of 0.2 free-electron masses binds it by roughly 0.01 eV.", "At a charge of −1, it has 3 Ga at 2.41 Å and 3 Ca at 2.90 Å, where P had 3 Ga at 2.43 Å and 3 Ca at 2.92 Å.", "With the Fermi level at the valence-band top, the formation energy is 1.75 eV at a charge of +1. By these runs that charge is never stable, and in a larger cell the defect may not keep it.", "With the Fermi level less than 0.33 eV below the conduction-band bottom its energy is below zero, so it would form until it had pushed the Fermi level back.", "The remaining notes are on the crystal's structure and ground state.", "In r²SCAN, a gap as narrow as this crystal's is often half the real one, or less."]}, "run_times": {"this_property": ["Our DFT code, r²SCAN single point (10 atoms, 72 k-points): 7 s on 4 vCPUs (Intel Xeon Platinum 8488C).", "Our DFT code, HSE06 single point with band energies (10 atoms, 98 k-points, bands at 1 k-point): 38 s on 16 vCPUs (Intel Xeon).", "Our DFT code, r²SCAN single point with band energies (10 atoms, 128 k-points, bands at 4 k-points): 11 s on 4 vCPUs (Intel Xeon Platinum 8259CL).", "Our DFT code, r²SCAN DFPT Γ-point phonons, permittivity and Born charges with their ground state (10 atoms, 128 k-points, 784-point k-mesh for the density and further k-points of its own for the field's response): 45 s on 16 vCPUs (AMD EPYC).", "pydefect, finite-size charge corrections, 8 runs: 2 s each on 4 vCPUs (AMD EPYC), summing to 16 s.", "Its runs, timed or not, include those on the perfect crystal, and any on an element, but not those behind its hull of competing phases."]}}